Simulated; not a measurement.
{"formula": "KLi2CeBr6", "space_group": "R3", "property": "relaxed structure and formation energy", "method": {"name": "r²SCAN+U (U = 1 eV on Ce)", "program": "dft", "known_error": "On oxides and halides of Ce and uranium in our tests, it missed measured formation enthalpies by 0.04 eV per atom on average."}, "notes": ["A learned potential took the relaxation's first steps, and DFT finished it. No distortion of lower symmetry was looked for, except any that an order of spins or orbitals brings, so the crystal may be unstable against one.", "The hull is built from a list of measured and predicted phases of these elements, in the same method. Most of those were relaxed by a learned potential and then loosely by DFT, which in a few left the potential's cell as it was.", "The energies of the metals with a U, and of O₂, F₂ and Cl₂, each have a shift that is fitted to measured formation enthalpies.", "A label such as Li1 counts that element's sites, in the structure's order.", "The formation energy is relative to bcc K, bcc Li, Ce's fitted energy and solid Br₂.", "Our list of phases has no other structure of this formula, so none was compared.", "The electrons with a U may settle in several states, and this is the lowest that a search found in this cell. The moment on Ce is the spin alone, without the orbital moment, which opposes the spin and is usually larger.", "In our tests on UO₂, CeO₂ and CeF₃, the gap in r²SCAN+U was about 1 to 3 eV too narrow (against the measured gaps in Chen and Kaltsoyannis, J. Phys. Chem. C 126, 11426, 2022; Lukens et al., Chemical Science, 2023; and Itoh et al., Journal of Luminescence, 2009).", "r²SCAN+U can choose the wrong magnetic order, or give one to a crystal that really has none."], "caution": "Some of these results are doubtful; see the notes after them.", "values": {"formation_energy_eV_per_atom": -1.965, "energy_above_hull_meV_per_atom": 45, "band_gap_eV": 2.14, "gap_is_direct": true, "least_direct_gap_eV": 2.14, "density_g_per_cm3": 3.66, "volume_Å3_per_atom": 30.54, "magnetic_order": "ferromagnetic", "kind_of_order_is_decided_in_this_method": false, "net_moment_μB_per_formula_unit": 1.0, "dimensions_of_bonding": 3, "is_polar": true, "nearest_neighbours_Å": {"Li–Br": 2.68, "Ce–Br": 2.93, "K–Br": 3.18}, "neighbours": {"K": "6 Br (3 at 3.18 and 3 at 3.35 Å) [KBr₆ octahedron, angles 75 to 111°]", "Li1": "6 Br (3 at 2.68 and 3 at 2.93 Å) [LiBr₆ octahedron, angles 84 to 95°]", "Li2": "6 Br (3 at 2.73 and 3 at 2.92 Å) [LiBr₆ octahedron, angles 80 to 96°]", "Ce": "6 Br (3 at 2.93 and 3 at 2.94 Å) [CeBr₆ octahedron, angles 80 to 103°]", "Br1": "2 Li at 2.73 and 2.93 Å, 1 Ce at 2.94 Å and 1 K at 3.35 Å", "Br2": "2 Li at 2.68 and 2.92 Å, 1 Ce at 2.93 Å and 1 K at 3.18 Å"}, "shortest_distances_of_other_pairs_Å": {"Li–Ce": 3.91}, "lowest_mixture_of_other_formulas": [{"formula": "LiBr", "space_group": "P6_3mc", "share_of_atoms": 0.4, "formation_energy_eV_per_atom": -1.743, "structure_is_from": "the Materials Project"}, {"formula": "K2CeBr5", "space_group": "Pnma", "share_of_atoms": 0.4, "formation_energy_eV_per_atom": -2.16, "structure_is_from": "the Materials Project"}, {"formula": "CeBr3", "space_group": "P6_3/m", "share_of_atoms": 0.2, "formation_energy_eV_per_atom": -2.246, "structure_is_from": "the Materials Project"}], "energy_above_that_mixture_meV_per_atom": 45}, "structure": {"cell": {"a": 7.338, "c": 19.649}, "sites": [["K", "3a", 0, 0, 0], ["Li", "3a", 0, 0, 0.2108], ["Li", "3a", 0, 0, 0.7172], ["Ce", "3a", 0, 0, 0.5184], ["Br", "9b", 0.0003, 0.3628, 0.4548], ["Br", "9b", 0.0827, 0.7437, 0.2848]], "relaxed_in": "r²SCAN+U (U = 1 eV on Ce)", "before_relaxation": {"source": "a calculated one from the Alexandria database", "space_group": "R3", "cell": {"a": 7.387, "c": 19.912}, "sites": [["K", "3a", 0, 0, 0], ["Li", "3a", 0, 0, 0.2103], ["Li", "3a", 0, 0, 0.7172], ["Ce", "3a", 0, 0, 0.5185], ["Br", "9b", 0.0014, 0.3596, 0.4543], ["Br", "9b", 0.0843, 0.7441, 0.2834]]}}, "notes_on_the_results": {"notes": ["Through its 6 Br, Li1 shares edges with 3 Ce, and corners with 6 Li (Li–Br–Li 138 to 152°). Through its 6 Br, Li2 shares a face with 1 Ce, and corners with 6 Li (Li–Br–Li 138 to 152°) and 3 Ce. Through its 6 Br, Ce shares a face with 1 Li, edges with 3 Li, and corners with 3 Li. That count leaves out K.", "The LiBr in the mixture lies 7 meV per atom below its usual form, which is in space group Fm-3m (COD 9008664).", "The magnetic order is undecided, since the lowest states are too close to rank with confidence. The spins lie 7.3 Å or more apart and hardly couple, so they would be paramagnetic at all but the lowest temperatures.", "Occupations of the f shells' natural orbitals, out of 1 for each spin, with U = 1 eV on Ce: Ce, majority 1.00, 0.03 × 3, 0.01 × 3 and minority 0.02 × 3, 0.01 × 3, 0.00.", "The band gap is direct, at a point near k = (0.5, −0.33, 0.67). Both edges of the gap belong to the majority spin. The valence bands are as high at the zone-boundary point k = (0.5, 0, 0.5), to within 0.01 eV. Here k is in the reciprocal axes of the conventional cell."]}, "run_times": {"relaxation_and_ground_state": ["The learned potential PET-MAD, first guess at the structure, which DFT may not use (10 atoms): 9 s on 4 vCPUs (AMD EPYC).", "r²SCAN+U single point, 10 runs: from 19 s (10 atoms, 16 k-points, spin-polarised, light settings) to 2.9 min (10 atoms, 50 k-points, spin-polarised) on 4 vCPUs (Intel Xeon), summing to 9.8 min.", "r²SCAN+U single point, 4 runs (spin-polarised): from 24 s (10 atoms, 128 k-points) to 61 s (20 atoms, 64 k-points) on 16 vCPUs, summing to 2.4 min.", "r²SCAN+U search for the lowest filling of the orbitals, 2 runs (10 atoms, 2×2×2 k-mesh, spin-polarised, light settings): 24 s to 2.0 min each on 4 vCPUs (Intel Xeon).", "r²SCAN+U relaxation (10 atoms, 50 k-points, spin-polarised, 8 steps): 37 s on 16 vCPUs (AMD EPYC).", "r²SCAN+U single point with band energies, 2 runs (10 atoms, 128 k-points, spin-polarised): 46 s (bands at 42 k-points) and 57 s (bands at 31 k-points) on 16 vCPUs (Intel Xeon).", "Together these used 2.1 vCPU-hours."]}}